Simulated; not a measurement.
{"formula": "MgCd4Te5", "space_group": "R3m", "property": "point defect", "of": {"defect": "Cd vacancy", "site": ["Cd", "3a", 0, 0, 0.1998]}, "method": {"name": "r²SCAN+rVV10 supercell at one k-point, searched from several starting structures in PBEsol, corrected for its size, and set against HSE06's band edges", "program": "VASP 6.6.1, with our DFT code for the band edges and the permittivity, and pydefect 0.10.1 for the correction", "known_error": "This sort of defect wasn't checked systematically, but donors' levels deeper than 0.1 eV were 0.4 eV from measured ones on average, and anion vacancies' 0.6 eV, and localised holes were up to 0.8 eV too deep; formation energies were 0.5 eV off for Schottky and Frenkel pairs, nearly all in halides, and a like calculation of neutral oxygen vacancies was 0.8 eV off."}, "notes": ["Charges from +4 to −2 were calculated, in a supercell of 70 atoms whose images lie 12.2 Å apart. There, at one mean-value k-point, away from Γ, VASP relaxed 34 defect structures with PBEsol, and then, with r²SCAN+rVV10, the best at each charge that the defect held. A relaxation stops, often at its first step in the second functional, once it is predicted to gain under 4 meV more in the first or 8 meV in the second, and that gain is counted. One that runs out of steps may have up to 50 meV left. The size correction (after Kumagai and Oba) uses a static permittivity of 9.6 to 9.8 by axis. Of three sites it is on the one that is lowest at a charge of −2, by 0.06 and 0.09 eV in PBEsol. Its other charges were started only there, and on another site its levels may differ. Of the four sites that Cd has, only three were calculated.", "The remaining notes are on the crystal's structure and ground state.", "The gap in r²SCAN+rVV10 is typically 20 to 30% too narrow, by our tests.", "With spin–orbit coupling a gap in r²SCAN+rVV10 is usually too narrow, so it needn't be nearer the real one than the gap without."], "caution": "Some of these results are doubtful; see the notes after them.", "values": {"host_band_gap_eV": 1.78, "stable_charges": [2, 0, -1, -2], "transition_levels": [{"charges": "+2/0", "above_valence_band_eV": 0.12, "below_conduction_band_eV": 1.67}, {"charges": "0/-1", "above_valence_band_eV": null, "below_conduction_band_eV": null}, {"charges": "-1/-2", "above_valence_band_eV": 0.86, "below_conduction_band_eV": 0.92, "kind": "hole localised at the defect"}], "formation_energy_with_fermi_level_at_valence_band_top_eV": {"+4": 2.42, "+3": 1.86, "+2": 1.71, "+1": 2.12, "0": 1.94, "-1": 2.11, "-2": 2.97}, "formation_energy_with_fermi_level_in_mid_gap_eV": 1.19, "growth_for_these_energies": {"favours_the_defect": "most", "chemical_potentials_from_elements_at_0_K_eV": {"Cd": -0.94}, "in_equilibrium_with": ["solid CdTe from the Materials Project", "solid MgTe from the Materials Project", "solid MgTe₂ from the Materials Project"]}, "opposite_growth": {"chemical_potentials_from_elements_at_0_K_eV": {"Cd": 0.0}, "in_equilibrium_with": ["elemental Cd"], "adds_to_formation_energy_eV": 0.94}, "unpaired_electrons": {"+2": 0, "0": 0, "-1": 1, "-2": 0}}, "structure": {"cell": {"a": 4.601, "c": 56.287}, "sites": [["Mg", "3a", 0, 0, 0], ["Cd", "3a", 0, 0, 0.1998], ["Cd", "3a", 0, 0, 0.3991], ["Cd", "3a", 0, 0, 0.6001], ["Cd", "3a", 0, 0, 0.7995], ["Te", "3a", 0, 0, 0.1496], ["Te", "3a", 0, 0, 0.3488], ["Te", "3a", 0, 0, 0.5499], ["Te", "3a", 0, 0, 0.7493], ["Te", "3a", 0, 0, 0.9504]], "relaxed_in": "r²SCAN+rVV10", "starting_structure": "a calculated one from the Alexandria database"}, "ground_state": {"method": "r²SCAN+rVV10", "program": "our DFT code", "energy_above_hull_meV_per_atom": 1, "magnetic_order": "none"}, "notes_on_the_results": {"notes": ["Aligned by the mean electrostatic potential, HSE06's valence-band top lies 0.23 eV below r²SCAN+rVV10's, and its conduction-band bottom 0.16 eV above r²SCAN+rVV10's, whose gap is 1.39 eV with the supercell's settings. These values leave out spin–orbit coupling, which narrows the ground state's gap by 0.26 eV. Unless it is said below, a deep level stays put while those edges move, so its depth changes by that edge's shift.", "The level (+2/0) takes more than one electron at once (negative U), and there the charge +1 lies 0.30 eV higher. The level (0/−1) isn't settled, since if the localised hole comes out too deep, it comes out too near the valence band. The crossing (0/−2) doesn't depend on that, and lies 0.51 eV above the valence-band top. At the level (−1/−2) the hole is localised on a single Te (one with 3 Cd neighbours). Its energy is taken from the orbital that it empties, in the distorted cell with that orbital filled, since r²SCAN would spread it out, and moves with the valence-band top from r²SCAN to HSE06. In our tests holes that spread this far over their neighbours came out 0.2 to 0.3 eV too deep in a cell of the usual size.", "At a charge of −2, its 4 nearest Te (at first 2.82 Å away) move about 0.3 Å inwards. At a charge of 0, its 4 nearest Te (at first 2.82 Å away) move by 0.3 to 0.7 Å inwards, and two Te have formed a bond of 2.84 Å. At a charge of +2, one Te atom nearby moves 3.5 Å, into the empty site, and then has 3 Te at 2.93 to 2.96 Å. At a charge of −1 the defect has the localised hole. 50% of its orbital is on one Te, with 22% in all on three more Te, up to 4.6 Å away. The first Te's 3 bonds to Cd, of 2.78 Å, lengthen by 0.07 Å. The Te moves 0.36 Å relative to those neighbours.", "At a charge of +4 it or the atoms near it can rearrange, but the best such structure that was found misses being stable by 0.72 eV where it comes nearest: one Te atom nearby moves 2.8 Å, into the empty site, and then has 3 Te at 2.80 to 2.87 Å.", "These energies put the crystal 1 meV per atom above its competing phases of other formulas, which is within the functional's error, so it is taken as level with them, which narrows the chemical potentials' range or fixes them.", "The following capture's numbers are only for information, and aren't settled, since the carrier is loosely trapped, and in GaN such a one's emission came out 0.8 eV too low. At a charge of −1 the defect can capture an electron from the conduction-band bottom, which frees 0.92 eV. The atoms then move, by 6.5 amu^½ Å in mass-weighted distance, and give 0.32 eV to phonons, so the emission peaks at 0.60 eV. Of that relaxation, 0.07 eV is the correction for the cell's size, mostly for the ions' polarisation beyond it. The motion and its forces are only those within the cell. By the forces that set off that motion, the phonons' mean energy is 12 meV, and so the Huang–Rhys factor is 26. That makes the band 0.15 eV wide at half its height in the cold, and 0.30 eV at 300 K. The two states' parabolas cross 0.29 eV up, which is the classical barrier to capture without light. Any error in HSE06's gap passes into these energies.", "At a charge of 0 or above, the vacancy's holes can bond the anions around it in many ways. So further starting structures brought those anions together, or moved one towards the empty site. The most promising new structures, if any, were also relaxed in r²SCAN+rVV10, and count where it finds them clearly lower. A still lower one isn't ruled out. That near the valence-band top, and at so high a charge, (+2/0) may not lie in the gap at all, given the error of the correction for the cell's size.", "These numbers aren't settled, and are only for information. Counted from the valence-band top, the runs put the level (0/−1) at 0.17 eV.", "With the Fermi level less than 0.30 eV below the conduction-band bottom its energy is below zero, so it would form until it had pushed the Fermi level back.", "At a charge of +3, where it isn't stable, the last carriers may be the band's own, which only so small a cell holds near the defect. The size correction reaches 1.7 eV, so the energy at a charge of +4 is less sure. The level (+2/0) lies inside r²SCAN's own valence band, and would leave the gap if it moved with that edge to HSE06's. At a charge of +2 it has in effect become Te on Cd's site beside a vacancy of Te. No barrier to that change was calculated, so a plain vacancy may persist, with other levels. Only the nearest neighbours are listed, so longer bonds may be left out."]}, "run_times": {"this_property": ["Our DFT code, r²SCAN single point, 2 runs (10 atoms): 10 s (25 k-points) and 19 s (128 k-points) on 4 vCPUs (AMD EPYC).", "Our DFT code, r²SCAN single point with band energies, 3 runs (10 atoms): from 15 s (25 k-points, bands at 7 k-points) to 30 s (64 k-points, bands at 4 k-points) on 4 vCPUs, summing to 71 s.", "Our DFT code, HSE06 single point (10 atoms, 49 k-points): 62 s on 16 vCPUs (AMD EPYC).", "Our DFT code, r²SCAN DFPT Γ-point phonons, permittivity and Born charges with their ground state (10 atoms, 100 k-points, further k-points of its own for the field's response): 2.1 min on 16 vCPUs (AMD EPYC).", "pydefect, finite-size charge corrections, 44 runs: 2 to 6 s each on 4 vCPUs, summing to 1.8 min.", "Its runs, timed or not, include those on the perfect crystal, and any on an element, but not those behind its hull of competing phases."]}}